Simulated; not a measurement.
{"formula": "BaSiN2", "space_group": "Pnma", "property": "relaxed structure and formation energy", "method": {"name": "r²SCAN", "program": "dft", "known_error": "On compounds other than oxides and halides in our tests, it missed measured formation enthalpies by 0.06 eV per atom and volumes by 1.6% on average. Its competing phases and elements may have used any of our builds. Put on one zero, their energies agreed within 0.13 meV per atom in nine of ten, but about one magnetic run in fifty ended in another state."}, "notes": ["A learned potential took the relaxation's first steps, and DFT finished it. No distortion of lower symmetry was looked for, except any that an order of spins or orbitals brings, so the crystal may be unstable against one.", "The hull is built from a list of measured and predicted phases of these elements, in the same method. Most of those were relaxed by a learned potential and then loosely by DFT, which in a few left the potential's cell as it was.", "A label such as N1 counts that element's sites, in the structure's order.", "The formation energy is relative to bcc Ba, diamond Si and N₂ molecules.", "The gap in r²SCAN is typically 20 to 30% too narrow, by our tests."], "values": {"formation_energy_eV_per_atom": -1.281, "energy_above_hull_meV_per_atom": 91, "cohesive_energy_eV_per_atom": 5.35, "band_gap_eV": 2.36, "gap_is_direct": true, "least_direct_gap_eV": 2.36, "density_g_per_cm3": 5.45, "volume_Å3_per_atom": 14.74, "magnetic_order": "none", "dimensions_of_bonding": 3, "is_polar": false, "nearest_neighbours_Å": {"Si–N": 1.73, "Ba–N": 2.73}, "neighbours": {"Ba": "7 N at 2.73 to 3.23 Å and 1 Si at 3.14 Å [1 more N at 3.48 Å]", "Si": "4 N (2 at 1.73 and 2 at 1.74 Å) [SiN₄ tetrahedron]", "N1": "2 Si at 1.73 Å (180° apart) and 4 Ba (2 at 2.80 and 2 at 3.23 Å)", "N2": "2 Si at 1.74 Å (147° apart) and 3 Ba (1 at 2.73 and 2 at 2.89 Å)"}, "shortest_distances_of_other_pairs_Å": {"Si–Si": 3.33, "Ba–Ba": 3.41}, "lowest_mixture_of_other_formulas": [{"formula": "Ba2Si5N8", "space_group": "Pmn2_1", "share_of_atoms": 0.536, "formation_energy_eV_per_atom": -1.373, "structure_is_from": "the Materials Project"}, {"formula": "Ba5Si2N6", "space_group": "P2_12_12_1", "share_of_atoms": 0.464, "formation_energy_eV_per_atom": -1.086, "structure_is_from": "the Materials Project"}], "energy_above_that_mixture_meV_per_atom": -41}, "measured": ["Measured on BaSiN2 (Cmce): band gap 4.1 eV (powder, diffuse reflectance).", "Measured on BaSiN2 (Cmce): optical gap 4.1 eV (roughly, at an unstated temperature).", "Measured on BaSiN2 (Cmce): volume 15.09 Å³/atom (150 K, diffraction)."], "structure": {"cell": {"a": 5.578, "b": 5.635, "c": 7.503}, "sites": [["Ba", "4c", 0.0967, 0.25, 0.3812], ["Si", "4c", 0.0506, 0.25, 0.8717], ["N", "4a", 0, 0, 0], ["N", "4c", 0.349, 0.25, 0.8055]], "relaxed_in": "r²SCAN", "before_relaxation": {"source": "a guess, made by putting other elements into another crystal's structure, and relaxing or resizing it with learned potentials", "space_group": "Pna2_1", "cell": {"a": 5.563, "b": 7.426, "c": 5.665}, "sites": [["Ba", "4a", 0.0958, 0.121, 0], ["Si", "4a", 0.0532, 0.6282, 0.0014], ["N", "4a", 0.0008, 0.4943, 0.7565], ["N", "4a", 0.1473, 0.1923, 0.4969]]}}, "notes_on_the_results": {"notes": ["The crystal's relaxation began in space group Pna2_1 with 16 atoms in the primitive cell, and ended within 0.03 Å of the higher symmetry of space group Pnma.", "Through its 7 N, Ba shares edges with 4 Ba and 6 Si, and corners with 10 Ba and 2 Si. Through its 4 N, Si shares edges with 6 Ba, and corners with 2 Ba and 4 Si (Si–N–Si 147 to 180°).", "The crystal lies 91 meV per atom above another structure of this formula, a measured one (COD 4311195) in space group Cmce. That structure has a formation energy of −1.372 eV per atom and 15.2 Å³ per atom, and is listed with 16 atoms in its primitive cell. On its own mesh of k-points, that structure's gap is 3.4 eV in r²SCAN.", "No moments survive from a start with parallel spins.", "The band gap is direct, at Γ. The valence bands are as high at the zone-boundary point k = (0.5, 0, 0.5), to within 0.01 eV. Here k is in the reciprocal axes of the conventional cell."]}, "run_times": {"relaxation_and_ground_state": ["The learned potential PET-MAD, first guess at the structure, which DFT may not use (16 atoms): 11 s on 4 vCPUs (AMD EPYC).", "r²SCAN single point (16 atoms, 36 k-points, spin-polarised): 15 s on 4 vCPUs (AMD EPYC).", "r²SCAN relaxation (16 atoms, 36 k-points, 8 steps): 20 s on 4 vCPUs (AMD EPYC).", "r²SCAN relaxation (16 atoms, 180 k-points, 2 steps): 10 s on 16 vCPUs (AMD EPYC).", "r²SCAN single point with band energies (16 atoms, 36 k-points, bands at 70 k-points): 9 s on 16 vCPUs (AMD EPYC).", "r²SCAN single point with band energies, 2 runs (16 atoms, 36 k-points): 13 s (bands at 19 k-points) and 15 s (bands at 18 k-points) on 4 vCPUs (AMD EPYC).", "Together these used 10 vCPU-minutes."]}}